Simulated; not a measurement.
{"formula": "IrPTe", "space_group": "Pmn2_1", "property": "band gap", "method": {"name": "HSE06, without phonons or spin–orbit coupling, but for the values that name the coupling", "program": "dft", "known_error": "In our tests on nine compounds of Pd, Pt or Ir without moments, none an oxide, fluoride or chloride, HSE06 missed the measured gap by 0.3 eV on average, either way."}, "notes": ["In our tests on eight semiconductors of Ru or Ir, HSE06's gaps were 0.3 eV wider than measured on average, and r²SCAN's were the nearer in six.", "HSE06's band edges were sought on its k-mesh, at points where the ground state's bands lie at or near their edges, and where its own levels pointed to a narrower gap. So a place that symmetry doesn't fix is usually taken from those bands, and is only rough.", "The change that spin–orbit coupling makes to the gap is from HSE06 made self-consistent with it.", "Coordinates of k are in the reciprocal axes of the conventional cell."], "caution": "The crystal's structure or ground state is in some doubt; see the notes after the results.", "structure": {"cell": {"a": 3.848, "b": 4.951, "c": 6.068}, "sites": [["Ir", "2a", 0, 0.2153, 0], ["P", "2a", 0, 0.0347, 0.3645], ["Te", "2a", 0, 0.4512, 0.6134]], "relaxed_in": "r²SCAN", "starting_structure": "a calculated one from the Alexandria database"}, "values": {"band_gap_eV": 0.95, "gap_type": "indirect", "valence_top_at": "near k = (0, 0.36, 0)", "conduction_bottom_at": "zone-boundary point k = (0.5, 0, 0.5)", "least_direct_gap_eV": 1.83, "least_direct_gap_at": "near k = (0.16, 0.5, 0)", "band_gap_with_spin_orbit_eV": 0.82, "least_direct_gap_with_spin_orbit_eV": 1.59}, "ground_state": {"method": "r²SCAN", "program": "dft", "energy_above_hull_meV_per_atom": 46, "band_gap_eV": 0.49, "band_gap_with_spin_orbit_eV": 0.39, "magnetic_order": "none"}, "notes_on_the_results": {"notes": ["The remaining notes are on the crystal's structure and ground state.", "Another structure of this formula, one built by analogy with a form of IrAsTe, in space group P2_13, lies 39 meV per atom below the crystal."]}, "run_times": {"this_property": ["HSE06 single point with band energies, 2 runs (6 atoms): 9 s (54 k-points, bands at 2 k-points) and 16 s (180 k-points, bands at 7 k-points) on 16 vCPUs.", "HSE06 single point (6 atoms, 180 k-points): 20 s on 16 vCPUs (Intel Xeon).", "HSE06+SOC single point with band energies (6 atoms, 54 k-points, bands at 2 k-points): 78 s on 16 vCPUs (Intel Xeon).", "Together these used 33 vCPU-minutes."]}}